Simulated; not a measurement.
{"formula": "Ba2InSbSe5", "space_group": "Cmc2_1", "property": "the gap and the moments in a hybrid functional", "method": {"name": "a hybrid functional, starting from the crystal as relaxed in r²SCAN+rVV10", "program": "dft", "settings": {"hybrid": "r2SCAN0"}, "run_in": "r²SCAN0", "as_run": ["The DFT code calculated the crystal as relaxed in r²SCAN+rVV10, with no atom moved, in r²SCAN0, which has 25% exact exchange at every range, with the rest of exchange and correlation from r²SCAN."], "in_general": "Bands and any moments are made self-consistent in the hybrid from the ground state's magnetic order, with atoms held and without spin–orbit coupling. The less a crystal screens, the more exact exchange it needs. In our tests against 125 nonmagnetic solids' measured gaps, HSE06 was mostly nearer where PBE0 gave under 5 eV, which averaged 0.5 too wide. PBE0 was nearer above. Beyond 6.5 eV both fell short. The DFT code gives the levels and the moments, and our own scripts find the band edges among them."}, "notes": ["The DFT code calculated the crystal as relaxed in r²SCAN+rVV10, with no atom moved, in r²SCAN0, which has 25% exact exchange at every range, with the rest of exchange and correlation from r²SCAN."], "values": {"band_gap_by_r²SCAN0_in_eV": 2.29}, "structure": {"cell": {"a": 4.304, "b": 19.022, "c": 13.157}, "sites": [["Ba", "4a", 0, 0.1134, 0], ["Ba", "4a", 0, 0.1297, 0.3788], ["In", "4a", 0, 0.4393, 0.2418], ["Sb", "4a", 0, 0.218, 0.6658], ["Se", "4a", 0, 0.0439, 0.6306], ["Se", "4a", 0, 0.2836, 0.0252], ["Se", "4a", 0, 0.3104, 0.3213], ["Se", "4a", 0, 0.3545, 0.687], ["Se", "4a", 0, 0.4963, 0.9121]], "relaxed_in": "r²SCAN+rVV10", "starting_structure": "a measured one from the Crystallography Open Database"}, "notes_on_the_results": {"notes": ["Band gap (r²SCAN0): 2.29 eV, indirect, from a point near k = (0.27, 0.95, 0.01) to Γ. The least direct gap is 2.88 eV, at Γ. r²SCAN+rVV10's own gap is 1.12 eV, and its least direct gap is 1.62 eV. Here k is in the reciprocal axes of the conventional cell."]}, "run_times": {"this_calculation": ["r²SCAN0 single point with band energies (18 atoms, 40 k-points, bands at 5 k-points): 87 s on 32 vCPUs (AMD EPYC)."]}}